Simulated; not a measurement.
{"formula": "Na3NpO4(OH)2·2H2O", "space_group": "P2_1/c", "property": "lattice thermal conductivity", "of": {"temperature_K": 600}, "method": {"name": "the phonons' Boltzmann equation with three-phonon, four-phonon and isotope scattering, and wave-like tunnelling between branches, on forces from r²SCAN", "program": "The DFT code, phono3py 4.13 and FourPhonon 1.3, with our own scripts for the force constants", "known_error": "In our tests near 300 K, some in PBEsol, crystals that were too anharmonic for this method or had imaginary modes came out at 0.3 to 4 times the measured value."}, "notes": ["An element's sites are numbered in the order in which the structure lists them.", "Np is taken as one isotope, and the defects that radioactive decay leaves in a real crystal, which lower its conductivity, are left out.", "Wavevectors q are in the reciprocal axes of the conventional cell.", "The vibrations are calculated without spin–orbit coupling, which can shift them with such heavy atoms.", "We haven't tested the vibrations of any compound of Np, Pu, Am or Cm against measurement.", "The remaining notes are on the crystal's structure and ground state.", "Where empty 5f levels set the gap, that in r²SCAN can be far narrower than a hybrid functional's, and we haven't tested it against measurement.", "With spin–orbit coupling a gap in r²SCAN is usually too narrow, so it needn't be nearer the real one than the gap without."], "caution": "Some of these results are doubtful; see the notes after them.", "values": {"conductivity_W_per_m_K": null}, "structure": {"cell": {"a": 7.804, "b": 7.725, "c": 6.798, "beta": 113}, "sites": [["Na", "2a", 0, 0, 0], ["Na", "4e", 0.3599, 0.1779, 0.9035], ["Np", "2c", 0, 0, 0.5], ["O", "4e", 0.1231, 0.2154, 0.5424], ["O", "4e", 0.158, 0.561, 0.2832], ["O", "4e", 0.2258, 0.5914, 0.8725], ["O", "4e", 0.474, 0.0526, 0.2484], ["H", "4e", 0.2098, 0.7152, 0.8406], ["H", "4e", 0.3807, -0.008, 0.2913], ["H", "4e", 0.4121, 0.5669, 0.1202]], "relaxed_in": "r²SCAN", "starting_structure": "a measured one from the Crystallography Open Database"}, "ground_state": {"method": "r²SCAN", "program": "dft", "energy_above_hull_meV_per_atom": 5, "magnetic_order": "none"}, "notes_on_the_results": {"notes": ["The conductivity isn't settled, since at 600 K the calculated widths of its phonons are on average 46.3% of their frequencies, counting none as over 100%, and we trust this perturbation theory only up to 8%. Without four-phonon scattering, whose calculated rates are unsure once they are so high, the mean width would be 17.0%. The fitted force constants give no imaginary phonon.", "The solution itself came to 1.36 W/(m K), as a mean over directions. That and the figures below may be far off, and count as no values. In our tests, crystals that were too anharmonic mostly came out at 0.4 to 0.9 times their measured conductivities, but CuI at 4 times. The force constants were fitted to the forces in 70 randomly displaced supercells, with Born charges found by perturbation theory with r²SCAN.", "By direction, the solution came to 1.42 W/(m K) along a, 1.31 along b and 1.12 along c, and its principal values are 1.04, 1.31 and 1.72. The lowest lies 19° from c.", "The heat capacity is 3.08 MJ/(m³ K). In displacements as large as classical thermal motion's, the cubic forces are 27% of the harmonic ones. The strongest bonds set that figure, which says little of a loosely held atom. Over all the modes, most of which carry little heat, the phonons' widths are on average 46.3% of their frequencies, and would be 17.0% without four-phonon scattering. Four-phonon collisions make 44% of the scattering of those that carry the heat.", "Half of the heat is carried by phonons below 83 cm⁻¹, and nine tenths below 414, in a spectrum that reaches 3487 and whose widest gap runs from 1710 to 2991. Half is carried by free paths of over 0.21 nm, in modes that hold 2.7% of the heat capacity. Half is carried by phonons that are faster than 1.4 km/s, and half by those that live longer than 0.15 ps. These medians follow whichever modes still carry the heat, so more scattering can raise them.", "By frequency, in steps of 100 cm⁻¹ from zero, the shares of the heat are 51, 10, 14, 11, 4 and 4%, with 5% above 600. By branch, counted from the lowest at each wavevector, the first 6 carry 12, 20, 7, 7, 3 and 1%, and the other 102 together 51%.", "These are the 8 modes with the largest shares of the heat on this mesh of 125 wavevectors, each with its number of equivalent wavevectors, its frequency, speed and lifetime, and their joint share: branch 2 at q = (1/5, 1/5, 0), ×4, 29 cm⁻¹, 2.1 km/s, 1.7 ps, 6.0%; branch 3 at q = (1/5, 0, 0), ×2, 35 cm⁻¹, 3.4 km/s, 0.52 ps, 2.9%; branch 1 at q = (1/5, 1/5, 0), ×4, 24 cm⁻¹, 1.9 km/s, 0.88 ps, 2.7%; branch 2 at q = (1/5, 0, −1/5), ×2, 25 cm⁻¹, 2.1 km/s, 0.95 ps, 2.3%; branch 2 at q = (1/5, 1/5, −1/5), ×4, 32 cm⁻¹, 2.1 km/s, 0.55 ps, 2.2%; branch 2 at q = (0, 1/5, 0), ×2, 17 cm⁻¹, 1.9 km/s, 1.0 ps, 1.8%; branch 2 at q = (1/5, 0, 0), ×2, 17 cm⁻¹, 1.8 km/s, 0.88 ps, 1.4%; branch 4 at q = (0, 1/5, 1/5), ×4, 51 cm⁻¹, 3.1 km/s, 0.16 ps, 1.3%. The modes nearest Γ also stand for the longer waves that the mesh misses, so their shares, and those of the lowest frequencies, depend on the mesh. The four-phonon rates are sampled at random, so the lifetime and share of a mode that is scattered mostly that way can be far off.", "It would be 9% higher without four-phonon scattering, the same with one isotope of each element, and the same by relaxation times, which treat every collision as resisting the flow. Tunnelling between modes gives 95% of it, or 1.3 W/(m K), which is left out of the shares of the heat above. In grains of 100 nm, whose walls scatter every phonon, it is 1.36 W/(m K), or 100% as much. That includes 1.3 W/(m K) of tunnelling, which was calculated again with the walls' scattering added to the modes' widths. Of the heat in those grains, tunnelling aside, half is carried below 91 cm⁻¹ and nine tenths below 414, and the lowest three branches carry 39%. With tunnelling, the conductivity within such a grain is 1.42 W/(m K) along a, 1.31 along b and 1.12 along c. Tunnelling isn't calculated again for the mean values without four-phonon scattering and with one isotope of each element, but is held at 1.3 W/(m K).", "By the fitted force constants, the lowest optical mode at Γ is 37 cm⁻¹, with 53% of its kinetic energy on O (37% on O4) and 40% on Np; and the lowest mode of the waves that double the cell, at q = (1/2, 0, 0), is 23 cm⁻¹, moving the atoms mostly along b, with 65% of its kinetic energy on Np and 25% on O. Under 40 cm⁻¹ the fit can be off by tens of cm⁻¹, and can hide a weak instability. A mode can be low because its atoms are heavy, so these shares needn't show which atom is held most loosely.", "At 600 K its phonons are strongly damped. Heat then also shifts their frequencies, which is left out, and can change the value by a third or more. The widths and the four-phonon share may be too high, and the conductivity too low, since the crystal has stiff bonds, with phonons up to 3487 cm⁻¹, and where such bonds swing, as in a molecular ion, this method can overstate four-phonon scattering. Hydrogen's zero-point motion is large, and its effect on the force constants is left out. In our test, r²SCAN gave LiH 1.5 times its measured conductivity, and NaH 3 times a pressed pellet's.", "A separate calculation of its harmonic spectrum, by frozen waves, found no imaginary mode at its own wavevectors."]}, "run_times": {"this_property": ["Drawing of randomly displaced supercells: 5 s on 4 vCPUs (Intel Xeon).", "r²SCAN single point, 74 runs: from 51 s (144 atoms, 4 k-points) to 7.0 min (180 atoms, 9 k-points) on 16 vCPUs (AMD EPYC), summing to 2.8 h.", "r²SCAN DFPT permittivity and Born charges with their ground state (36 atoms, 48 k-points, 4×4×4 k-mesh for the field's response in a reduced basis): 4.8 min on 16 vCPUs (AMD EPYC).", "phono3py and FourPhonon, phonon Boltzmann transport with three-phonon scattering and randomly sampled four-phonon processes, after a fit of force constants to given forces (36 atoms, 125 three-phonon q-points): 14 min on 16 vCPUs (AMD EPYC).", "Together these used 50 vCPU-hours."]}}